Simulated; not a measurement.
{"film": "RuAl", "face": "RuAl(100)", "precursor": "Ru(acac)2(CO)2", "co_reactants": ["AlH(CH3)2"], "abbreviations": {"Hacac": "acetylacetone (enol), C5H8O2", "acac": "acetylacetonate, C5H7O2"}, "about": "A calculated cycle of thermal atomic layer deposition (ALD), in growth on one face of the film itself, so it says nothing of nucleation on another material. Its values are calculated, and use a measurement only where they say so. The precursor and the process may never have been tried, and volatility wasn't calculated. * marks an adsorbed species, (g) a gas and (s) a solid. Formulas show which atoms are joined, and no multiple bonds.", "caveat": "In rev-vdW-DF2's tests of this slab with Cl, CO and an adatom, a finer k-mesh than the energies' moved an energy of adsorption by up to 0.02 eV (0.9%), a wider cell (where the site was the same) by 0.02 eV (0.9%), and more held layers by 0.02 eV (1.2%), where the percentages are of those energies' mean size.", "series": ["Thermal ALD on RuAl(100) with AlH(CH3)2, in which the metal's precursor changes", "Thermal ALD on RuAl(100) from Ru(acac)2(CO)2, in which the co-reactant changes", "Thermal ALD from Ru(acac)2(CO)2 and AlH(CH3)2, in which the film or its face changes"], "conditions": "Ru(acac)2(CO)2 at 10 Pa for 2 s, then AlH(CH3)2 at 100 Pa for 10 s, each followed by 5 s in vacuum. Single AlH(CH3)2 units are in equilibrium with larger molecules, which are taken to land as such units with no barrier.", "method": {"slab": "The slab was cut from the crystal at rev-vdW-DF2's lattice (a = 2.993 Å), and is 8.8 Å thick, with its lowest 57% of atoms held and Al outermost. In rev-vdW-DF2 it had the lowest surface energy of 8 endings of 5 low-index faces that aren't polar, each in its smallest cell, at chemical potentials midway between those of the film's equilibria with its two neighbouring solids.", "dft": "Plane-wave PAW DFT in our DFT code. Each adsorbed fragment and each step was calculated alone on a slab about 11 to 14 Å wide. Learned potentials proposed poses and paths, and rev-vdW-DF2 gave the structures and the adsorbates' harmonic vibrations. r²SCAN+rVV10, optB88-vdW and RPBE are single points on those. optB88-vdW is close kin to rev-vdW-DF2, so their agreement shows little. RPBE has no dispersion, and can leave a molecule unbound on those structures, which acts as a false barrier to its landing, so its kinetics means little for bulky precursors.", "network": "The steps were listed by rule: the loss of each ligand, the scissions of small fragments, chosen transfers of H and of ligands, and the ways to volatile products. A step outside that list may be faster. A metal complex or silane that any of our cycles doses is taken only in the pose in which it lands, even where a step makes it on the face. Some have a form that is lower by 0.2 to about 2 eV, so such a step can be far too slow. A larger ligand breaks down only by the one or two routes that a rough search with the learned potential PET-MAD found easiest, and takes H in one order. That choice matters: for one Ru precursor, adding other cycles' carbon fragments cut the growth 7 to 600 times, and the precursor's own deposition thousands of times. The co-reactant by itself runs on all this cycle's steps, which depend on the precursor's ligands, so its own deposit, and whether growth counts as self-limited, can differ greatly between cycles on one face.", "rates": "Harmonic transition-state theory, on the adsorbates' own modes less a saddle's lowest, with those under 50 cm⁻¹ raised to that, and ideal gases with their full entropy. There's no tunnelling, and equivalent paths count once. Diffusion and a molecule's landing in its adsorbed state are assumed to have no barrier. An atom joins or leaves a solid, with no barrier, as a bare adatom. On a flat face a lone one usually lies well above the solid, so the last ligand may leave more easily at a real step or island. A metal atom can also do so with one of the face's O, as at a kink, and in a further run with one halogen. Either can give etching, which may or may not be real. Where DFT's layers of a compound film's own elements, or of Al or Zn, gather into islands, atoms also pass straight between those and the solids, which can speed etching as well as growth, though a step's values are a lone adatom's. Other atoms first have to leave theirs.", "simulation": "Our own mean-field rate equations, with 15 sites a nm² and nothing fitted to measurements, ran from the clean face for up to 100 cycles. Residues can go on building up for thousands, so even a growth that isn't marked as still changing may later fall, or stop. By-products never return, one with a metal, Si or B but no C or H leaves no faster than its vapour pressure in that functional allows (where it isn't also a reactant, and the calculated solids and 100 Pa of O2 can make it up; RPBE's is often many powers of ten above the others', and can give false etching), and the face keeps its structure. In a cycle, residues stay on top and block the face, and a solid that their chemical potentials favour is only noted. The precursor was also run by itself, on the steps that all its cycles on this face share, and once more with its metal's carbides, nitrides, oxides and phosphides free to grow and one atomic layer of the film within reach. Any carbon of its own can also become graphite, with no barrier, in a third such run, and in no other. In those three its own O, and its N except on a nitride, are crowded as its other fragments are. No other solid has a surface of its own, so the model can miss the growth of an oxide that ends a real window. The cycles ended sooner only where they repeated exactly, or were very slow to integrate. Any others are marked as still changing if their deposit varied by over 5% plus 0.005 atoms a nm² in the last 30, unless they swing. A swing's mean can depend on the time steps. The metal and each calculated compound of the film's two elements can grow, with no barrier to nucleation or to mixing, though a bare metal atom reaches a compound only through its pure solid, and one atomic layer of the earlier film can react in each cycle, or in the whole of a reactant's run by itself. Many windows rest on that depth. Bare foreign adatoms that are under 1e-20 a site name no solid, unless the face also holds islands of them, or bare carbon chains.", "crowding": "A fragment's binding weakens as in DFT's layers of it, or of one with the same two or more atoms other than H, and steeply beyond the densest, which a small cell can make too sharp for a large ligand. Any other, and NH3, is raised by the layer's spreading pressure times its van der Waals footprint, and if it's volatile by at most its binding. Any attraction in DFT's layers is left out, unless single atoms gather into islands. A gas with a calculated vapour pressure counts as volatile above 1e-4 Pa, a sharp switch that can itself start or stop the growth. Only this cycle's own layers lend their curves, so another cycle on this face may crowd the same fragment differently. A molecule that may lie on top of the layer takes almost no room, so one that evaporates slowly can pile up past a layer. A metal complex's saddle is raised as its reactants are, and any other by the mean of its two sides. There are no hydrogen bonds between unlike species, so NH3 and H2O are hindered too much. In 5678 of our rev-vdW-DF2 calculations of a fragment or a saddle in a layer of another, made after this rule was chosen, the mean rise was 0.52 eV, and 0.80 eV by this rule, whose mean error was 0.50 eV (77% of the rises' mean size). 40% of those layers were of O, CO, Cl or F, and 75% on pure metals. A full layer can jam, since a step's products need their whole size in it, which can give a false lack of growth. Growth can be very sensitive to those sizes: making one residue 7% smaller cut one cycle's a hundredfold, and giving fragments that differ only in H their own sizes, in place of one, moved some onsets by over 200 K, in several functionals alike. The model also assumes that H crowds only H, that bare metal atoms crowd only each other, that a co-reactant's own O, N, halogen, Si, B, Al or Zn species crowd only each other (but for O beside a halide or oxide precursor), and that all the rest crowd each other. In DFT's layers those groups do crowd each other. The assumption stands in for a real layer's defects and for reactions on top of it, so the groups' amounts can add up to more than a real face holds. One further run has a single group. Where a layer was calculated in two cells, and its lone fragment binds more strongly in the wider one than in the narrower, that gain is left out, as is any smaller repulsion."}, "checks_against_measurements": ["This model missed our pass mark against published processes (70% of each outcome right, and temperatures within 50 K, better than guessing their median and 75% in order). So did an earlier version, whose cases guided its changes. It ran at its own doses, on flat faces, and is fitted to no case, but wasn't built blind to any. Growth counted, self-limited or not, at any temperature that the paper tried, unless one foreign solid stayed favoured. The figures are rev-vdW-DF2's. Its new cases are too few for a pass. Of 6 processes that grew the metal, it grew it in 3, but all of those are just old cases with one more dose. In 6 that grew an oxide or a nitride, it grew no metal, but nothing else either. For 7 precursors, its temperatures of decomposition were a mean 219 K from the published ones (42% of the absolute temperature; +162 K with its sign), or 120 K (23%; +40 K) if their carbon can become graphite, against 85 K for guessing their median. Many of the published ones are only upper bounds, and one is disputed. On the old cases, which are no test of the changes, it grew the metal in 19 of the 24 that did (RPBE in 4, and rev-vdW-DF2 in 2 if every adsorbate crowds every other), and wrongly in 3 of the 11 that didn't. It was off by 78 K (16%; +58 K) in 18 lowest reported temperatures of growth, against 47 K for guessing, and by 267 K (50%; +255 K) in 8 of decomposition, or 126 K (24%; +37 K) with graphite, against 86 K. Temperatures outside 50 to 650 °C count as those ends, and without graphite 9 of the 15 precursors didn't decompose below 650 °C. Most of the processes that grew the metal burn the ligands of Ru, Rh or Ir, and none confirms the model's growth from a chloride, or of a silicide or an aluminide.", "Against the tabulated enthalpies of 26 whole reactions of 12 precursors (halides, carbonyls and RuO₄), for each molecule of precursor, the mean absolute error was 1.57 eV (47% of the mean size) in rev-vdW-DF2, 1.59 (47%) in r²SCAN+rVV10, 1.94 (57%) in optB88-vdW and 1.76 (52%) in RPBE. Every one was too far uphill in every method, so the methods' spread doesn't show this error. VASP repeated three of them in all but RPBE, and was a further 0.05 to 0.36 eV uphill (2% to 13% of the error). In rev-vdW-DF2, 93 differences between them of over 0.3 eV (5.1 on average) were 15% off, and 95% had the right sign. So rev-vdW-DF2 missed our pass mark (0.5 eV and 15%). For 3 that burn two precursors' ligands, the mean absolute error was 5.53 eV (8.9% of the mean size) in rev-vdW-DF2, 4.46 (7.1%) in r²SCAN+rVV10, 5.67 (9.1%) in optB88-vdW and 4.88 (7.8%) in RPBE. So rev-vdW-DF2 missed our pass mark (the same).", "Against 15 barriers of small molecules on Ru, Rh, Ir and NiAl, derived from measurements (three are those of functionals that match molecular beams, one of them RPBE), the mean absolute error was 0.41 eV (46% of the mean size) in rev-vdW-DF2, 0.50 (55%) in r²SCAN+rVV10, 0.35 (39%) in optB88-vdW and 0.16 (18%) in RPBE. On average rev-vdW-DF2 put the 7 from the gas 0.56 eV (77%) too low, the 5 splittings on the surface 0.29 eV (31%) too low and the 3 recombinations 0.28 eV (22%) too high. In rev-vdW-DF2, 29 differences between them of over 0.2 eV (0.87 on average) were 58% off, and 86% had the right sign. So rev-vdW-DF2 missed our pass mark (0.2 eV and 25%, with differences under 50% off and 85% right in sign). RPBE met it. Trends between faces are barely tested. No measured case had a halogen, a precursor or a large ligand, or was on Mo or a silicide.", "Against 9 binding energies of H, O and small molecules on Ru, Rh and Ir, derived from measurements, the mean absolute error was 0.33 eV (29% of the mean size) in rev-vdW-DF2, 0.49 (43%) in r²SCAN+rVV10, 0.33 (29%) in optB88-vdW and 0.29 (25%) in RPBE. In rev-vdW-DF2, all of them were too strong. RPBE's error is mostly that of NH₃ and two alkanes, which it binds too weakly or not at all. In rev-vdW-DF2, 7 differences between them of over 0.2 eV (0.61 on average) were 25% off, and 100% had the right sign. So rev-vdW-DF2 missed our pass mark (0.2 eV and 25%, with differences under 50% off and 85% right in sign). Trends between faces are barely tested. No measured case had a halogen, a precursor or a large ligand, or was on Mo or a compound."], "this_network": {"fragments": 84, "steps": {"with a saddle": 118, "with no saddle on their lowest proposed path": 5, "with an estimated top": 2}, "layers": 14}, "how_steps_are_given": "Each functional's list is the reaction energy and the barrier (electronic, in eV), and log10 of the rate constant per second at 200, 300 and 400 °C. All are for the bare face, and count from reactants that lie apart, so crowding changes them. A rate is the constant times each reactant's coverage, and a landing's is for one site at its dose's pressure. The bonds and the prefactor are rev-vdW-DF2's, and the prefactor goes with the electronic barrier at 300 °C. The lists of fastest steps rank only scissions, chosen transfers and desorption, and not additions or most other reverse steps, which may be faster.", "cycle": {"simulation": "rev-vdW-DF2's at 400 °C", "outcome": "the cycles deposit an excess of the co-reactant's metal, off the film's composition, with solid Al2O3 favoured; the co-reactant by itself, from the clean face, goes on depositing its own metal", "its last cycle's balance for each Ru atom, to two figures, without traces but with side reactions, which an endless supply of gas can make huge": "Ru(acac)2(CO)2(g) + 1300 [AlH(CH3)2]2(g) + 0.25 [AlH(CH3)2]3(g) + 70000 AlH(CH3)2(g) → 0.11 Ru4Al13(s) + 0.56 RuAl6(s) + 8800 Al(s) + 0.48 Al(acac)(CH3)2(g) + 0.12 AlH2(acac)(g) + 40000 Al(CH3)3(g) + 23000 AlH2(CH3)(g) + 1.6 AlH3(g) + 0.34 CH3CCC(CH3)O(g) + 0.25 CH2CCHCCH(g) + 0.2 CH3CHO(g) + 0.81 CH3CCH(g) + 0.13 C2H4(g) + 0.48 C2H2(g) + 2.2 CO(g) + 13000 H2(g) + 500 CH3(g) + 210 CH4(g) + 2.1 H2O(g)", "route": "One closed route along that cycle's net flows, for one unit of RuAl6. Others run beside it, so its net reaction needn't be the balance.", "net": {"reaction": "Ru(acac)2(CO)2(g) + 4 [AlH(CH3)2]2(g) → RuAl6(s) + 2 Al(acac)(CH3)2(g) + 2 CO(g) + 4 CH3(g) + 8 CH4(g)", "electronic energy, and free energy at 200, 300 and 400 °C with each gas at 1 bar, in eV": {"rev-vdW-DF2": [-0.08, -6.51, -7.83, -9.12], "r²SCAN+rVV10": [-0.99, -7.42, -8.74, -10.03], "optB88-vdW": [0.8, -5.63, -6.95, -8.24], "RPBE": [-1.26, -7.69, -9.01, -10.3]}, "agreement": "The functionals agree on the sign at 300 °C, where they differ by up to 2.06 eV, or 25% of its mean size.", "by_other_methods": {"about": "Enthalpy at 298 K, partly from measurement. The gases and the solid's free atoms are in each method, in Gaussians, with rev-vdW-DF2's vibrations. The atoms condense by their elements' measured enthalpies of sublimation (CRC Handbook, 2000), and a compound forms from its elements in rev-vdW-DF2. It has no spin–orbit coupling, whose lowering of a heavy atom would put deposition further downhill. No rate or simulation uses it. Against the tabulated enthalpies of 12 reductions of gaseous halides and oxides by H₂, the mean absolute error was 0.46 eV (20% of the mean size) in ωB97M-V, 0.55 (23%) in ωB97M(2) and 0.35 (15%) in CCSD(T). So ωB97M-V missed our pass mark (0.5 eV and 15%). On the 26 reactions by which the slabs' methods were checked, the mean absolute error was 0.72 eV (21% of the mean size) in ωB97M-V, 0.85 (25%) in ωB97M(2) and 0.32 (9.4%) in CCSD(T). On the 3 that burn ligands, the mean absolute error was 1.68 eV (2.7% of the mean size) in ωB97M-V, 1.68 (2.7%) in ωB97M(2) and 0.32 (2.1%) in CCSD(T) (on the 1 that gave a value). No scored case had Rh or Ir.", "enthalpy_at_25_°C_eV": {"CCSD(T)": -0.86, "ωB97M-V": -0.64, "ωB97M(2)": -0.07}}}, "doses": [{"dose": "Ru(acac)2(CO)2", "sum": "2 Al(s) + Ru(acac)2(CO)2(g) → 2 Al(acac)* + Ru(CO)2*", "steps": [{"step": "Ru(acac)2(CO)2(g) → Ru(acac)2(CO)2*", "rev-vdW-DF2": [-4.51, 0.0, 3.6, 3.6, 3.6], "r²SCAN+rVV10": [-4.46, 0.0, 3.6, 3.6, 3.6], "optB88-vdW": [-4.86, 0.0, 3.6, 3.6, 3.6], "RPBE": [-2.2, 0.0, 3.6, 3.6, 3.6]}, {"step": "Ru(acac)2(CO)2* → Ru(acac)(CO)2* + acac*", "note": "In DFT further bonds parted beyond its top.", "rev-vdW-DF2": [-1.61, 0.81, 4.2, 5.6, 6.7], "r²SCAN+rVV10": [-1.42, 0.92, 3.0, 4.7, 5.9], "optB88-vdW": [-1.5, 0.78, 4.5, 5.9, 6.9], "RPBE": [-1.65, 0.81, 4.1, 5.6, 6.7], "bonds_at_the_saddle": "Ru–C 3.40 Å", "log10_prefactor": 12.8}, {"step": "Ru(acac)(CO)2* → Ru(CO)2* + acac*", "rev-vdW-DF2": [-0.17, 0.27, 10.9, 11.5, 11.8], "r²SCAN+rVV10": [0.15, 0.44, 9.2, 10.0, 10.5], "optB88-vdW": [-0.24, 0.24, 11.3, 11.7, 12.1], "RPBE": [-0.36, 0.02, 13.0, 13.1, 13.1], "bonds_at_the_saddle": "Ru–O 3.37 Å", "log10_prefactor": 13.8}, {"step": "Al(s) → Al*", "times": "2", "reaction_energy_eV": {"rev-vdW-DF2": 0.77, "r²SCAN+rVV10": 1.05, "optB88-vdW": 0.68, "RPBE": 0.73}}, {"step": "Al* + acac* → Al(acac)*", "times": "2", "rev-vdW-DF2": [-1.0, 0.28, 10.8, 11.4, 11.9], "r²SCAN+rVV10": [-1.17, 0.16, 12.1, 12.5, 12.8], "optB88-vdW": [-1.02, 0.26, 11.1, 11.6, 12.0], "RPBE": [-0.63, 0.21, 11.6, 12.1, 12.4], "bonds_at_the_saddle": "Al–O 3.37 Å", "log10_prefactor": 13.9}]}, {"dose": "AlH(CH3)2", "sum": "2 Al(acac)* + 4 [AlH(CH3)2]2(g) + Ru(CO)2* → RuAl6(s) + 2 Al(s) + 2 Al(acac)(CH3)2(g) + 2 CO(g) + 4 CH3(g) + 8 CH4(g)", "steps": [{"step": "[AlH(CH3)2]2(g) → 2 AlH(CH3)2*", "times": "4", "rev-vdW-DF2": [-2.43, 0.0, 4.8, 4.4, 2.9], "r²SCAN+rVV10": [-2.72, 0.0, 4.9, 4.8, 4.2], "optB88-vdW": [-2.37, 0.0, 4.8, 4.5, 3.1], "RPBE": [-1.2, 0.0, 4.7, 3.1, 1.5]}, {"step": "AlH(CH3)2* → Al(CH3)2* + H*", "times": "8", "rev-vdW-DF2": [0.85, 1.08, 2.9, 4.8, 6.2], "r²SCAN+rVV10": [1.06, 1.28, 0.8, 3.1, 4.7], "optB88-vdW": [0.81, 1.05, 3.2, 5.1, 6.4], "RPBE": [0.76, 1.0, 3.8, 5.6, 6.8], "bonds_at_the_saddle": "Al–H 3.69 Å", "log10_prefactor": 14.3}, {"step": "Ru(CO)2* → Ru(CO)* + CO*", "rev-vdW-DF2": [1.45, 2.0, -8.7, -5.1, -2.5], "r²SCAN+rVV10": [1.65, 2.22, -11.1, -7.0, -4.2], "optB88-vdW": [1.36, 1.98, -8.6, -5.0, -2.4], "RPBE": [1.35, 2.21, -11.0, -7.0, -4.1], "bonds_at_the_saddle": "Ru–C 3.40 Å", "log10_prefactor": 12.5}, {"step": "Al(CH3)2* → Al(CH3)* + CH3*", "times": "8", "rev-vdW-DF2": [0.34, 0.6, 6.4, 7.4, 8.2], "r²SCAN+rVV10": [0.66, 0.93, 2.8, 4.5, 5.7], "optB88-vdW": [0.33, 0.55, 6.9, 7.9, 8.6], "RPBE": [0.27, 0.68, 5.5, 6.7, 7.6], "bonds_at_the_saddle": "Al–C 3.56 Å", "log10_prefactor": 12.7}, {"step": "Ru(CO)* → Ru* + CO*", "rev-vdW-DF2": [1.42, 1.91, -8.1, -4.6, -2.2], "r²SCAN+rVV10": [1.49, 1.99, -9.0, -5.4, -2.8], "optB88-vdW": [1.35, 1.91, -8.1, -4.6, -2.2], "RPBE": [1.37, 2.17, -10.9, -7.0, -4.2], "bonds_at_the_saddle": "Ru–C 3.42 Å", "log10_prefactor": 12.2}, {"step": "Al(CH3)* → Al* + CH3*", "times": "8", "rev-vdW-DF2": [-0.21, 0.18, 10.7, 11.0, 11.3], "r²SCAN+rVV10": [-0.04, 0.4, 8.4, 9.1, 9.6], "optB88-vdW": [-0.28, 0.11, 11.5, 11.7, 11.8], "RPBE": [-0.32, 0.21, 10.4, 10.8, 11.1], "bonds_at_the_saddle": "Al–C 2.97 Å", "log10_prefactor": 12.7}, {"step": "Al(acac)* + CH3* → Al(acac)(CH3)*", "times": "2", "rev-vdW-DF2": [-0.77, 2.7, 4.3, 5.4], "r²SCAN+rVV10": [-1.22, 0.59, 5.7, 6.7, 7.5], "optB88-vdW": [-0.73, 0.92, 2.1, 3.8, 5.0], "RPBE": [-0.78, 0.98, 1.5, 3.3, 4.6], "bonds_at_the_saddle": "Al–C 3.85 Å", "log10_prefactor": 11.9}, {"step": "Al(acac)(CH3)* + CH3* → Al(acac)(CH3)2*", "times": "2", "note": "Its lowest proposed path had no saddle. Any further barrier is the height of a pose on that path over the lowest one.", "rev-vdW-DF2": [-0.01, 0.4, 7.1, 7.8, 8.3], "r²SCAN+rVV10": [-0.07, 0.27, 8.5, 9.0, 9.3], "optB88-vdW": [-0.01, 0.49, 6.2, 7.1, 7.7], "RPBE": [0.16, 0.67, 4.2, 5.4, 6.3], "log10_prefactor": 11.4}, {"step": "Al(acac)(CH3)2* → Al(acac)(CH3)2(g)", "times": "2", "rev-vdW-DF2": [2.65, 2.65, -7.6, -2.7, 0.7], "r²SCAN+rVV10": [2.65, 2.65, -7.6, -2.8, 0.7], "optB88-vdW": [2.82, 2.82, -9.4, -4.2, -0.6], "RPBE": [0.83, 0.83, 11.8, 13.1, 13.1], "log10_prefactor": 20.6}, {"step": "CO* → CO(g)", "times": "2", "rev-vdW-DF2": [0.86, 0.86, 6.8, 8.2, 9.2], "r²SCAN+rVV10": [0.86, 0.86, 6.7, 8.2, 9.1], "optB88-vdW": [0.88, 0.88, 6.6, 8.0, 9.0], "RPBE": [0.59, 0.59, 9.6, 10.5, 11.1], "log10_prefactor": 15.7}, {"step": "CH3* + H* → CH4*", "times": "8", "rev-vdW-DF2": [-0.03, 1.46, -2.7, -0.1, 1.9], "r²SCAN+rVV10": [-0.25, 1.28, -0.8, 1.5, 3.2], "optB88-vdW": [0.07, 1.63, -4.5, -1.5, 0.6], "RPBE": [-0.14, 1.6, -4.2, -1.3, 0.8], "bonds_at_the_saddle": "C–H 1.52 Å", "log10_prefactor": 12.8}, {"step": "CH3* → CH3(g)", "times": "4", "rev-vdW-DF2": [2.35, 2.35, -8.4, -4.3, -1.4], "r²SCAN+rVV10": [2.12, 2.12, -5.9, -2.2, 0.3], "optB88-vdW": [2.38, 2.38, -8.7, -4.5, -1.6], "RPBE": [2.03, 2.03, -5.0, -1.5, 1.0], "log10_prefactor": 16.4}, {"step": "CH4* → CH4(g)", "times": "8", "rev-vdW-DF2": [0.12, 0.12, 11.4, 11.5, 11.4], "r²SCAN+rVV10": [0.13, 0.13, 11.3, 11.4, 11.4], "optB88-vdW": [0.15, 0.15, 11.1, 11.2, 11.2], "RPBE": [-0.04, 0.0, 13.0, 12.8, 12.6], "log10_prefactor": 12.5}, {"step": "Ru* → Ru(s)", "reaction_energy_eV": {"rev-vdW-DF2": -1.54, "r²SCAN+rVV10": -1.83, "optB88-vdW": -1.37, "RPBE": -1.11}}, {"step": "4/13 Ru(s) + Al* → 1/13 Ru4Al13(s)", "times": "13/4", "reaction_energy_eV": {"rev-vdW-DF2": -1.43, "r²SCAN+rVV10": -1.78, "optB88-vdW": -1.38, "RPBE": -1.39}}, {"step": "1/11 Ru4Al13(s) + Al* → 4/11 RuAl6(s)", "times": "11/4", "reaction_energy_eV": {"rev-vdW-DF2": -0.8, "r²SCAN+rVV10": -1.06, "optB88-vdW": -0.71, "RPBE": -0.76}}, {"step": "Al* → Al(s)", "times": "2", "reaction_energy_eV": {"rev-vdW-DF2": -0.77, "r²SCAN+rVV10": -1.05, "optB88-vdW": -0.68, "RPBE": -0.73}}]}]}, "competing_reactions": {"fastest_steps_of_each_reactant_and_ligand": {"Ru(acac)2(CO)2*": [{"step": "Ru(acac)2(CO)2* → Ru(acac)(CO)2* + acac*", "values": "as above"}, {"step": "Ru(acac)2(CO)2* → Ru(acac)2(CO)* + CO*", "rev-vdW-DF2": [-0.55, 0.93, 3.3, 5.0, 6.2], "r²SCAN+rVV10": [-0.54, 0.96, 3.0, 4.7, 6.0], "optB88-vdW": [-0.55, 0.9, 3.6, 5.2, 6.4], "RPBE": [-0.57, 1.18, 0.6, 2.8, 4.3], "bonds_at_the_saddle": "Ru–C 2.87 Å", "log10_prefactor": 13.1}, {"step": "Ru(acac)2(CO)2* → Ru(CH3C(O)CC(CH3)O)(acac)(CO)2* + H*", "rev-vdW-DF2": [-0.32, 1.28, -0.2, 1.9, 3.4], "r²SCAN+rVV10": [-0.21, 1.38, -1.2, 1.1, 2.7], "optB88-vdW": [-0.29, 1.5, -2.5, 0.0, 1.8], "RPBE": [-0.55, 1.65, -4.1, -1.3, 0.7], "bonds_at_the_saddle": "C–H 1.55 Å", "log10_prefactor": 13.2}, {"step": "Ru(acac)2(CO)2* → Ru(acac)2(CO)2(g)", "rev-vdW-DF2": [4.51, 4.51, -27.6, -19.2, -13.3], "r²SCAN+rVV10": [4.46, 4.46, -27.0, -18.7, -12.9], "optB88-vdW": [4.86, 4.86, -31.3, -22.3, -15.9], "RPBE": [2.2, 2.2, -3.0, 1.1, 4.0], "log10_prefactor": 20.5}], "AlH(CH3)2*": [{"step": "AlH(CH3)2* → AlH(CH3)* + CH3*", "rev-vdW-DF2": [0.5, 0.67, 5.5, 6.7, 7.5], "r²SCAN+rVV10": [0.72, 0.81, 4.0, 5.4, 6.5], "optB88-vdW": [0.45, 0.65, 5.6, 6.8, 7.6], "RPBE": [0.34, 0.69, 5.3, 6.5, 7.4], "bonds_at_the_saddle": "Al–C 2.68 Å", "log10_prefactor": 12.5}, {"step": "AlH(CH3)2* → Al(CH3)2* + H*", "values": "as above"}, {"step": "AlH(CH3)2* → AlH(CH3)2(g)", "rev-vdW-DF2": [1.99, 1.99, -1.8, 1.7, 4.1], "r²SCAN+rVV10": [2.23, 2.23, -4.4, -0.4, 2.3], "optB88-vdW": [1.97, 1.97, -1.6, 1.9, 4.3], "RPBE": [1.28, 1.28, 5.8, 8.0, 9.5], "log10_prefactor": 19.2}], "acac*": [{"step": "acac* → CH3C(CH)O* + CH3CO*", "rev-vdW-DF2": [0.44, 0.46, 8.3, 9.1, 9.7], "r²SCAN+rVV10": [0.48, 0.48, 8.4, 9.2, 9.8], "optB88-vdW": [0.36, 0.41, 8.8, 9.6, 10.1], "RPBE": [0.0, 0.36, 9.4, 10.0, 10.5], "bonds_at_the_saddle": "C–C 2.15 Å", "log10_prefactor": 13.2}, {"step": "acac* → CH3CCHC(CH3)O* + O*", "rev-vdW-DF2": [-0.13, 0.65, 6.7, 7.9, 8.7], "r²SCAN+rVV10": [0.04, 0.67, 6.5, 7.7, 8.6], "optB88-vdW": [-0.24, 0.58, 7.5, 8.5, 9.3], "RPBE": [-0.19, 0.64, 6.8, 8.0, 8.8], "bonds_at_the_saddle": "C–O 1.93 Å", "log10_prefactor": 13.7}, {"step": "acac* → CH3C(O)CC(CH3)O* + H*", "rev-vdW-DF2": [-0.01, 0.95, 5.5, 7.1, 8.2], "r²SCAN+rVV10": [0.02, 0.82, 6.9, 8.2, 9.2], "optB88-vdW": [-0.07, 1.06, 4.3, 6.1, 7.4], "RPBE": [-0.3, 0.83, 6.8, 8.2, 9.1], "bonds_at_the_saddle": "C–H 1.41 Å", "log10_prefactor": 15.4}], "CO*": [{"step": "CO* → CO(g)", "values": "as above"}, {"step": "CO* → C* + O*", "rev-vdW-DF2": [-0.47, 0.68, 4.5, 5.7, 6.5], "r²SCAN+rVV10": [-0.29, 2.5, 4.0, 5.1], "optB88-vdW": [-0.59, 0.61, 5.3, 6.3, 7.0], "RPBE": [-0.27, 1.0, 1.1, 2.9, 4.1], "bonds_at_the_saddle": "C–O 2.13 Å", "log10_prefactor": 11.7}], "CH3*": [{"step": "CH3* → CH2* + H*", "rev-vdW-DF2": [0.78, 1.94, -7.1, -3.8, -1.4], "r²SCAN+rVV10": [1.02, 2.0, -7.7, -4.3, -1.8], "optB88-vdW": [0.7, 2.04, -8.2, -4.7, -2.2], "RPBE": [0.83, 2.09, -8.7, -5.1, -2.5], "bonds_at_the_saddle": "C–H 1.45 Å", "log10_prefactor": 13.3}, {"step": "CH3* → CH3(g)", "values": "as above"}]}, "the_precursor_alone": {"about": "One dose and purge of the precursor on the clean face at 400 °C, in rev-vdW-DF2's simulation.", "gases_given_off_less_taken_up_per_nm2": {"Ru(acac)2(CO)2(g)": -2.7, "CH3CHCHC(CH3)O(g)": 1.8, "CH3CCH(g)": 1.8, "CH3CHO(g)": 1.1, "CH3CCC(CH3)O(g)": 1.1, "CH2CCHCCH(g)": 0.7, "CO(g)": 0.69}, "left_on_each_nm2": {"O*": 6.8, "Ru(CO)2*": 2.0, "Ru(CO)*": 0.65, "C2*": 0.15}, "one_of_its_routes": "Ru(acac)2(CO)2(g) → Ru(CO)2* + CH3CHCHC(CH3)O(g) + CH3CCC(CH3)O(g) + 2 O*", "steps": [{"step": "Ru(acac)2(CO)2(g) → Ru(acac)2(CO)2*", "values": "as above"}, {"step": "Ru(acac)2(CO)2* → Ru(acac)(CO)2* + acac*", "values": "as above"}, {"step": "Ru(acac)(CO)2* → Ru(CO)2* + acac*", "values": "as above"}, {"step": "acac* → CH3C(O)CC(CH3)O* + H*", "values": "as above"}, {"step": "acac* → CH3CCHC(CH3)O* + O*", "values": "as above"}, {"step": "CH3C(O)CC(CH3)O* → CH3CCC(CH3)O* + O*", "rev-vdW-DF2": [0.4, 1.08, 1.5, 3.4, 4.8], "r²SCAN+rVV10": [0.63, 1.21, 0.1, 2.3, 3.8], "optB88-vdW": [0.28, 1.02, 2.2, 4.0, 5.2], "RPBE": [0.49, 1.41, -2.0, 0.5, 2.3], "bonds_at_the_saddle": "C–O 1.98 Å", "log10_prefactor": 13.0}, {"step": "CH3CCHC(CH3)O* + H* → CH3CHCHC(CH3)O*", "rev-vdW-DF2": [-0.92, 0.45, 8.6, 9.5, 10.1], "r²SCAN+rVV10": [-1.19, 0.26, 10.6, 11.1, 11.5], "optB88-vdW": [-0.85, 0.48, 8.2, 9.2, 9.8], "RPBE": [-0.91, 0.32, 10.0, 10.6, 11.0], "bonds_at_the_saddle": "C–H 1.83 Å", "log10_prefactor": 13.4}, {"step": "CH3CHCHC(CH3)O* → CH3CHCHC(CH3)O(g)", "rev-vdW-DF2": [2.71, 2.71, -9.4, -4.5, -1.0], "r²SCAN+rVV10": [2.69, 2.69, -9.2, -4.3, -0.9], "optB88-vdW": [2.83, 2.83, -10.6, -5.5, -1.9], "RPBE": [1.6, 1.6, 2.4, 5.3, 7.3], "log10_prefactor": 19.4}, {"step": "CH3CCC(CH3)O* → CH3CCC(CH3)O(g)", "rev-vdW-DF2": [2.94, 2.94, -11.6, -6.2, -2.5], "r²SCAN+rVV10": [2.92, 2.92, -11.3, -6.0, -2.3], "optB88-vdW": [3.07, 3.07, -12.9, -7.3, -3.4], "RPBE": [1.91, 1.91, -0.6, 2.9, 5.2], "log10_prefactor": 19.6}]}, "by_thermodynamics": {"about": "Each reactant's most favourable overall reaction by itself or with the film, whatever its rate, among the calculated solids and this network's gases, by rev-vdW-DF2's free energy at 300 °C.", "Ru(acac)2(CO)2": {"reaction": "4 RuAl(s) + Ru(acac)2(CO)2(g) → 2 Al2O3(s) + 5 Ru(s) + 17/2 C(s) + 7/2 CH4(g)", "electronic energy, and free energy at 200, 300 and 400 °C with each gas at 1 bar, in eV": {"rev-vdW-DF2": [-18.55, -19.09, -19.15, -19.19], "r²SCAN+rVV10": [-19.54, -20.08, -20.14, -20.18], "optB88-vdW": [-19.44, -19.98, -20.04, -20.08], "RPBE": [-13.99, -14.53, -14.59, -14.63]}, "agreement": "The functionals agree on the sign at 300 °C, where they differ by up to 5.55 eV, or 30% of its mean size."}, "AlH(CH3)2": {"reaction": "2 RuAl(s) + AlH(CH3)2(g) → Ru2Al3(s) + 1/4 C(s) + 7/4 CH4(g)", "electronic energy, and free energy at 200, 300 and 400 °C with each gas at 1 bar, in eV": {"rev-vdW-DF2": [-2.38, -2.33, -2.35, -2.35], "r²SCAN+rVV10": [-2.65, -2.59, -2.61, -2.62], "optB88-vdW": [-2.22, -2.17, -2.18, -2.19], "RPBE": [-2.33, -2.28, -2.3, -2.3]}, "agreement": "The functionals agree on the sign at 300 °C, where they differ by up to 0.43 eV, or 18% of its mean size."}}, "decomposition_in_the_gas": {"method": "Single points in Gaussian bases in our DFT code, on PBE0-D3(BJ) structures, for the single steps that a search with the learned potential OrbMol-v2 found likeliest. Saddles have transition-state theory's rates, and bonds that break without one a ceiling, from rejoining at every collision. The rates are for 10 Pa of the vapour in 100 Pa of N2, and are forward ones alone, so less is lost where the products rejoin. Surfaces, chains and routes of several steps aren't counted, and can be far faster. Against 5 measured rates of silanes' and aluminium alkyls' eliminations at high pressure, the rates were off by a mean factor of 18.1 in ωB97M-V, 19.8 in PBE0-D3(BJ) and 86.0 in r²SCAN-D4. As free-energy barriers, in ωB97M-V, 8 differences between them of over 0.2 eV (0.68 on average) were 29% off, and 100% had the right sign. So ωB97M-V missed our pass mark (tenfold, with differences under 50% off and 85% right in sign). No transition metal's rate was checked, nor the slowing at low pressure. These rates aren't in the simulation.", "Ru(acac)2(CO)2": {"fastest_at_400_°C": "Ru(acac)2(CO)2 → Ru(acac)2(CO) + CO", "log10 of a ceiling on the calculated channels' forward rate per second at 200, 300 and 400 °C": {"ωB97M-V": [0.8, 3.8, 5.8], "PBE0-D3(BJ)": [-1.2, 2.2, 4.5], "r²SCAN-D4": [-3.8, 0.0, 2.6], "ωB97M(2)": [-1.1, 2.2, 4.6], "CCSD(T)": [-0.4, 2.8, 5.1]}}, "AlH(CH3)2": {"fastest_at_400_°C": "AlH(CH3)2 → AlH(CH3) + CH3", "log10 of a ceiling on the calculated channels' forward rate per second at 200, 300 and 400 °C": {"ωB97M-V": [-20.9, -14.0, -9.5], "PBE0-D3(BJ)": [-19.9, -12.5, -7.8], "r²SCAN-D4": [-18.8, -11.5, -6.9], "ωB97M(2)": [-21.1, -13.9, -9.3], "CCSD(T)": [-20.2, -13.2, -8.7]}, "notes_on_the_results": {"doubts": ["The splitting of Al2H2(CH3)4 or Al3H3(CH3)6 isn't counted as decomposition. In ωB97M-V, under 0.1% of the formula units in 10 Pa are single AlH(CH3)2 at 100 °C, and 99.9% at 400 °C. The total lacks their reactions with each other, and the oligomers' own channels."]}}}}, "simulated_growth": {"about": "Simulated every 25 °C. Growth is the metal's atoms a nm² in the last cycle, and counts from 0.15. It's unlimited, as in chemical vapour deposition, if it's over 30 or if a dose of the precursor by itself still deposits over a quarter as much after 200 to 1,900 s of it, on the shared steps, which lack any traps or routes that this cycle's add. That deposit may then still be changing, by tenfold or more. What one reactant deposits otherwise is named at about that share, and etching is a net loss of the metal. Such rates assume an endless supply of gas. Self-limited growth needn't be saturated, since the cycle may clear the residues that stop a reactant by itself. A window is where growth is self-limited, the metal's share of the deposit is within 9 at.% of the film's, the precursor doesn't go on depositing with its residues, and no foreign solid is named. One is named only if it's favoured at the end of every dose (in unlimited growth, of the precursor's), among the elements and the incomplete set of compounds, nearly all binary, that were calculated. The face also has to hold over one atom a nm² of each of its foreign elements, even if only in whole ligands, so a solid may be favoured within a window too. Of several, the one that gains most for each of its atoms is named, though another may be more stable. All four functionals put every checked deposition from a halide, a carbonyl or RuO4 too far uphill, by about half of its enthalpy's mean size, so a lack of growth, or etching, may be false even where they agree.", "doubt": "As the precursor lands, a ligand already lets go of much of its hold on the metal, so its binding includes that, and its first barriers aren't those of the whole molecule. Whether a search finds such a form is partly chance, and can make similar precursors' binding differ by over 2 eV. The precursor's carbon has no sink in the model's main runs, so any that stays shuts the face, and limits the growth by assumption. A lack of deposition by the precursor alone, or a window's upper end, is therefore no sign that it's stable. In the other limit, if its carbon can also become graphite with no barrier, which may be too easy, the precursor alone still stops up to 650 °C in rev-vdW-DF2. Other residues, or fragments that don't reach bare C, can still shut the face, so that is no sign of stability either. No calculated solid limits how fast AlH3 can leave, so that volatility is assumed.", "rev-vdW-DF2": {"outcomes": {"50 to 125 °C": "no growth of RuAl, with solid C favoured", "150 to 200 °C": "no growth of RuAl, with solid Al2O3 favoured", "225 °C": "no growth of RuAl, with solid Al2O3 favoured; the co-reactant by itself, from the clean face, goes on depositing its own metal", "250 to 375 °C": "the cycles deposit an excess of the co-reactant's metal, with solid Al2O3 favoured; the co-reactant by itself, from the clean face, goes on depositing its own metal", "400 to 475 °C": "the cycles deposit an excess of the co-reactant's metal, off the film's composition, with solid Al2O3 favoured; the co-reactant by itself, from the clean face, goes on depositing its own metal", "500 to 525 °C": "the cycles deposit an excess of the co-reactant's metal, off the film's composition, with solid Al4C3 favoured; the co-reactant by itself, from the clean face, goes on depositing its own metal", "550 to 575 °C": "the cycles deposit an excess of the co-reactant's metal, off the film's composition, with solid Al4C3 favoured; a dose converts or removes nearly all of the main solid within reach, so the amounts may depend on that assumed depth; the co-reactant by itself, from the clean face, goes on depositing its own metal", "600 to 650 °C": "the cycles deposit an excess of the co-reactant's metal, off the film's composition; a dose converts or removes nearly all of the main solid within reach, so the amounts may depend on that assumed depth; the co-reactant by itself, from the clean face, goes on depositing its own metal"}, "°C": [100, 150, 200, 250, 300, 350, 400], "Ru in a cycle": [0, 0, 0, 0, 0, 0.012, 0.2], "Al in a cycle": [0, 0, 0.089, 2.3, 22, 220, 1800], "Ru from the precursor alone, with no sink for its carbon": [0, 0, 0, 0, 0, 0, 0.027], "Ru from the precursor alone, if its residues can form solids, and its carbon graphite, with no barrier": [0, 0, 0, 0, 0, 0, 0.027], "atoms from AlH(CH3)2 alone, in one dose after a long exposure of the clean face": [0, 0, 0.12, 2.1, 27, 250, 2000], "still_changing_in_the_last_cycle": "200 °C", "C left in broken ligands by its first dose": [9.7, 8.9, 4.8, 2.3, 2.1, 1.0, 0.35], "at_225_°C_where_the_cycles_give_no_growth": {"left_on_each_nm2": {"AlH2(CH3)*": 8.4, "Al*": 7.7, "O*": 5.0, "Ru(CO)2*": 2.6}, "most_limiting_step": "The face is still slowly filling with O, of which the doses remove less than they bring."}}, "r²SCAN+rVV10": {"outcomes": {"50 to 225 °C": "no growth of RuAl, with solid C favoured", "250 to 275 °C": "no growth of RuAl, with solid Al2O3 favoured; the co-reactant by itself, from the clean face, goes on depositing its own metal", "300 to 450 °C": "the cycles deposit an excess of the co-reactant's metal, with solid Al2O3 favoured; the co-reactant by itself, from the clean face, goes on depositing its own metal", "475 to 550 °C": "the cycles deposit an excess of the co-reactant's metal, off the film's composition, with solid Al2O3 favoured; the co-reactant by itself, from the clean face, goes on depositing its own metal", "575 °C": "the cycles deposit an excess of the co-reactant's metal, off the film's composition, with solid Al4C3 favoured; the co-reactant by itself, from the clean face, goes on depositing its own metal", "600 to 625 °C": "the cycles deposit an excess of the co-reactant's metal, off the film's composition, with solid Al4C3 favoured; a dose converts or removes nearly all of the main solid within reach, so the amounts may depend on that assumed depth; the co-reactant by itself, from the clean face, goes on depositing its own metal", "650 °C": "the cycles deposit an excess of the co-reactant's metal, off the film's composition; a dose converts or removes nearly all of the main solid within reach, so the amounts may depend on that assumed depth; the co-reactant by itself, from the clean face, goes on depositing its own metal"}, "°C": [100, 150, 200, 250, 300, 350, 400], "Ru in a cycle": [0, 0, 0, 0, 0, 0, 0.022], "Al in a cycle": [0, 0, 0, 0.059, 1.6, 19, 140], "Ru from the precursor alone, with no sink for its carbon": [0, 0, 0, 0, 0, 0, 0.014], "Ru from the precursor alone, if its residues can form solids, and its carbon graphite, with no barrier": [0, 0, 0, 0, 0, 0, 0.014], "atoms from AlH(CH3)2 alone, in one dose after a long exposure of the clean face": [0, 0, 0, 0.22, 2.2, 20, 140], "still_changing_in_the_last_cycle": "275 and 400 °C", "C left in broken ligands by its first dose": [9.0, 7.3, 6.1, 5.8, 1.3, 0.51, 0.15], "at_275_°C_where_the_cycles_give_no_growth": {"left_on_each_nm2": {"AlH2(CH3)*": 9.2, "O*": 5.9, "Al*": 5.6, "Ru(CO)*": 1.7}, "most_limiting_step": "Ru(CO)* → Ru* + CO*, in the dose and purge of AlH(CH3)2. Its barrier on the bare face is 1.99 eV. Made ten times faster both ways, it raises the growth a few cycles later from 2.6e-05 to 0.00026, the most of 5 tried that pile up no residue. Over the last 20 of 200 more cycles the mean growth is 0.00025 with that haste, and 2.6e-05 without. It makes a bare adatom, which real growth may not need."}}, "optB88-vdW": {"outcomes": {"50 to 125 °C": "no growth of RuAl, with solid C favoured", "150 to 250 °C": "no growth of RuAl, with solid Al2O3 favoured", "275 to 375 °C": "the cycles deposit an excess of the co-reactant's metal, with solid Al2O3 favoured; the co-reactant by itself, from the clean face, goes on depositing its own metal", "400 to 475 °C": "the cycles deposit an excess of the co-reactant's metal, off the film's composition, with solid Al2O3 favoured; the co-reactant by itself, from the clean face, goes on depositing its own metal", "500 to 525 °C": "the cycles deposit an excess of the co-reactant's metal, off the film's composition, with solid Al4C3 favoured; the co-reactant by itself, from the clean face, goes on depositing its own metal", "550 to 575 °C": "the cycles deposit an excess of the co-reactant's metal, off the film's composition, with solid Al4C3 favoured; a dose converts or removes nearly all of the main solid within reach, so the amounts may depend on that assumed depth; the co-reactant by itself, from the clean face, goes on depositing its own metal", "600 to 650 °C": "the cycles deposit an excess of the co-reactant's metal, off the film's composition; a dose converts or removes nearly all of the main solid within reach, so the amounts may depend on that assumed depth; the co-reactant by itself, from the clean face, goes on depositing its own metal"}, "°C": [100, 150, 200, 250, 300, 350, 400], "Ru in a cycle": [0, 0, 0, 0, 0, 0.0099, 0.18], "Al in a cycle": [0, 0.0087, 0.037, 0.16, 4.2, 26, 190], "Ru from the precursor alone, with no sink for its carbon": [0, 0, 0, 0, 0, 0, 0.027], "Ru from the precursor alone, if its residues can form solids, and its carbon graphite, with no barrier": [0, 0, 0, 0, 0, 0, 0.027], "atoms from AlH(CH3)2 alone, in one dose after a long exposure of the clean face": [0, 0, 0.017, 0.13, 3.6, 28, 200], "C left in broken ligands by its first dose": [9.6, 9.4, 7.5, 2.1, 0.04, 0.012, 0], "at_250_°C_where_the_cycles_give_no_growth": {"left_on_each_nm2": {"Al*": 8.8, "AlH2(CH3)*": 8.2, "O*": 6.0, "Ru(CO)2*": 2.4}, "most_limiting_step": "Ru(CO)* → Ru* + CO*, in the dose and purge of AlH(CH3)2. Its barrier on the bare face is 1.91 eV. Made ten times faster both ways, it raises the growth a few cycles later from 5.8e-06 to 5.8e-05, the most of 2 tried that pile up no residue. Over the last 20 of 200 more cycles the mean growth is 5.7e-05 with that haste, and 5.8e-06 without. It makes a bare adatom, which real growth may not need."}}, "RPBE": {"outcomes": {"50 to 125 °C": "no growth of RuAl, with solid C favoured", "150 to 200 °C": "no growth of RuAl, with solid Al2O3 favoured", "225 to 475 °C": "the cycles deposit an excess of the co-reactant's metal, with solid Al2O3 favoured; the co-reactant by itself, from the clean face, goes on depositing its own metal", "500 to 525 °C": "the cycles deposit an excess of the co-reactant's metal, off the film's composition, with solid Al4C3 favoured; the co-reactant by itself, from the clean face, goes on depositing its own metal", "550 to 650 °C": "the cycles deposit an excess of the co-reactant's metal, off the film's composition; the co-reactant by itself, from the clean face, goes on depositing its own metal"}, "°C": [100, 150, 200, 250, 300, 350, 400], "Ru in a cycle": [0, 0, 0, 0, 0, 0, 0], "Al in a cycle": [0, 0.024, 0.26, 1.8, 6.9, 62, 430], "Ru from the precursor alone, with no sink for its carbon": [0, 0, 0, 0, 0, 0, 0], "Ru from the precursor alone, if its residues can form solids, and its carbon graphite, with no barrier": [0, 0, 0, 0, 0, 0, 0], "atoms from AlH(CH3)2 alone, in one dose after a long exposure of the clean face": [0, 0, 0.096, 1.3, 6.5, 62, 430], "still_changing_in_the_last_cycle": "175 °C", "C left in broken ligands by its first dose": [9.3, 9.2, 9.2, 8.7, 4.7, 0.44, 0.0089], "at_200_°C_where_the_cycles_give_no_growth": {"left_on_each_nm2": {"Al*": 5.2, "CH3C(CH)O*": 2.8, "AlH2(CH3)*": 2.3, "Ru(CO)2*": 1.8}}}, "rev-vdW-DF2, if every adsorbate crowds every other": {"50 to 125 °C": "no growth of RuAl, with solid C favoured", "150 to 225 °C": "no growth of RuAl, with solid Al2O3 favoured", "250 to 350 °C": "no growth of RuAl, with solid Al2O3 favoured; the co-reactant by itself, from the clean face, goes on depositing its own metal", "375 to 400 °C": "the cycles deposit an excess of the co-reactant's metal, with solid Al2O3 favoured; the co-reactant by itself, from the clean face, goes on depositing its own metal", "425 to 475 °C": "the cycles deposit an excess of the co-reactant's metal, off the film's composition, with solid Al2O3 favoured; the co-reactant by itself, from the clean face, goes on depositing its own metal", "500 to 550 °C": "the cycles deposit an excess of the co-reactant's metal, off the film's composition, with solid Al4C3 favoured; the co-reactant by itself, from the clean face, goes on depositing its own metal", "575 to 650 °C": "the cycles deposit an excess of the co-reactant's metal, off the film's composition; a dose converts or removes nearly all of the main solid within reach, so the amounts may depend on that assumed depth; the co-reactant by itself, from the clean face, goes on depositing its own metal"}}, "one_simulated_cycle": {"about": "Cycle 74 of rev-vdW-DF2's simulation at 400 °C, on each nm². Only the largest amounts are given.", "doses": [{"dose": "Ru(acac)2(CO)2", "gases_given_off_less_taken_up": {"Ru(acac)2(CO)2(g)": -0.2, "CH3CCH(g)": 0.17, "CO(g)": 0.17, "H2(g)": 0.1, "C2H2(g)": 0.098, "CH3CCC(CH3)O(g)": 0.069, "CH2CCHCCH(g)": 0.051}, "left_after_its_purge": {"Al*": 8.5, "Ru(CO)2*": 2.5, "Ru(CO)*": 1.5, "O*": 0.58, "Al(acac)*": 0.082}, "change_in_solids": {"Al(s)": -0.4, "RuAl6(s)": 0.043}}, {"dose": "AlH(CH3)2", "gases_given_off_less_taken_up": {"AlH(CH3)2(g)": -14000, "Al(CH3)3(g)": 8200, "AlH2(CH3)(g)": 4800, "H2(g)": 2600, "[AlH(CH3)2]2(g)": -270, "CH3(g)": 100, "CH4(g)": 43}, "left_after_its_purge": {"Al*": 8.6, "Ru(CO)2*": 2.4, "Ru(CO)*": 1.5, "O*": 0.12}, "change_in_solids": {"Al(s)": 1800, "RuAl6(s)": 0.073}}]}, "simulated_window_up_to_400_°C": {"rev-vdW-DF2": "none", "r²SCAN+rVV10": "none", "optB88-vdW": "none", "RPBE": "none", "agreement": "No functional has one.", "rev-vdW-DF2, if every adsorbate crowds every other": "none"}}